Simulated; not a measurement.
{"formula": "Nb14WSb", "space_group": "Cmmm", "property": "Mössbauer parameters", "of": {"nucleus": "121Sb"}, "method": {"name": "r²SCAN", "program": "dft", "known_error": "In our tests its isomer shifts missed 16 measured ones by 0.5 mm/s on average, and its quadrupole couplings missed 83 measured ones of various elements, three of them Sb's, by 10% in the median."}, "notes": ["The parameters are for atoms at rest. Velocities are for the γ ray of 37.13 keV. The coupling is eQVzz, for the ground level's tabulated quadrupole moment Q of −543 mb (Stone, IAEA, INDC(NDS)-0833, 2021).", "The isomer shift is against InSb, from the density at the nucleus by a straight line that is fitted to the measured shifts of 16 sites. In our tests that line put InSb itself at +0.47 mm/s, and not at zero. How well it ranks similar crystals hasn't been tested.", "Spin–orbit coupling is left out, which can move the gradients at and beside W and Sb. In our tests it moved some heavy elements' by next to nothing, and Bi's in Bi₂Se₃ by over half.", "Where the asymmetry is near 1, the signs and Vzz's axis say little."], "structure": {"cell": {"a": 6.688, "b": 9.252, "c": 9.319}, "sites": [["Nb", "2a", 0, 0, 0], ["Nb", "2b", 0.5, 0, 0], ["Nb", "4e", 0.25, 0.25, 0], ["Nb", "4f", 0.25, 0.25, 0.5], ["Nb", "8n", 0, 0.246, 0.253], ["Nb", "8o", 0.2628, 0, 0.2495], ["W", "2c", 0.5, 0, 0.5], ["Sb", "2d", 0, 0, 0.5]], "relaxed_in": "r²SCAN", "starting_structure": "a calculated one from the Alexandria database"}, "values": {"sites": {"Sb": {"isomer_shift_mm_per_s": 2.79, "quadrupole_coupling_mm_per_s": -3.2, "Vzz_1e21_V_per_m2": 7.29, "asymmetry": 0.89, "Vzz_axis": "along a"}}}, "ground_state": {"method": "r²SCAN", "program": "dft", "energy_above_hull_meV_per_atom": 46, "magnetic_order": "none"}, "notes_on_the_results": {"notes": ["By Löwdin's projections, Sb's valence shell holds 1.37 s and 3.48 p electrons, of which the p orbital along the axis of Vzz holds 1.13 electrons, and the two across it 1.18 each on average. These counts move charge from anions to cations, so they compare only between sites with like neighbours, and to about 0.03 electron. In our tests an imbalance of under 0.2 electron followed the gradient poorly. In a few test crystals an s electron was worth about −19 mm/s of shift, and a p electron +1."]}, "run_times": {"this_property": ["r²SCAN single point with electric field gradients, 2 runs (16 atoms): 17 s (360 k-points) and 40 s (847 k-points) on 16 vCPUs (Intel Xeon).", "r²SCAN single point (16 atoms, 768 k-points): 53 s on 16 vCPUs (Intel Xeon).", "Together these used 29 vCPU-minutes."]}}